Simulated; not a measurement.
{"formula": "RbCa2Ta3O10", "space_group": "P4/mmm", "property": "elastic stiffness", "method": {"name": "r²SCAN, from the stresses under strains of about 1% with the atoms relaxed, at 0 K", "program": "dft", "known_error": "In our tests of r²SCAN on semiconductors and insulators without moments, the bulk modulus was typically 6% from the measured one (167 crystals), and the shear modulus 4%, mostly too high (57)."}, "notes": ["The constants are the independent ones, in Voigt's notation, with x along a and y in the plane of a and b.", "The first three moduli are a polycrystal's, as Hill's means of Reuss's and Voigt's bounds, and they give the sound speeds and the Debye temperature. The hydrostatic bulk modulus is a single crystal's, in the limit of zero pressure. The minimum conductivity is Cahill's estimate of what vibrations alone would carry in the same solid fully disordered, at high temperature, and isn't the crystal's.", "An elastically stable crystal can still have unstable vibrations.", "The values leave out spin–orbit coupling.", "The remaining notes are on the crystal's structure and ground state.", "The gap in r²SCAN is typically 20 to 30% too narrow, by our tests."], "caution": "Some of these results are doubtful; see the notes after them.", "structure": {"cell": {"a": 3.902, "c": 15.117}, "sites": [["Rb", "1a", 0, 0, 0], ["Ca", "2g", 0, 0, 0.3501], ["Ta", "1d", 0.5, 0.5, 0.5], ["Ta", "2h", 0.5, 0.5, 0.219], ["O", "2e", 0, 0.5, 0.5], ["O", "2h", 0.5, 0.5, 0.1014], ["O", "2h", 0.5, 0.5, 0.371], ["O", "4i", 0, 0.5, 0.2472]], "relaxed_in": "r²SCAN", "starting_structure": "a measured one from the Crystallography Open Database"}, "values": {"bulk_modulus_GPa": 103, "shear_modulus_GPa": 35.7, "young_modulus_GPa": 95.9, "poisson_ratio": 0.35, "elastically_stable": true, "elastic_constants_GPa": {"C11": 317, "C12": 33.6, "C13": 45.3, "C33": 124, "C44": 5.7, "C66": 69.1}, "density_g_per_cm3": 6.27, "hydrostatic_bulk_modulus_GPa": 94.5, "bulk_modulus_bounds_GPa": [94.5, 112], "shear_modulus_bounds_GPa": [13.0, 58.3], "universal_anisotropy_index": 18, "bulk_over_shear_modulus": 2.89, "young_moduli_along_x_y_z_GPa": [299, 299, 113], "linear_compressibilities_along_x_y_z_per_TPa": [2.0, 2.0, 6.59], "longitudinal_sound_speed_km_per_s": 4.9, "transverse_sound_speed_km_per_s": 2.39, "mean_sound_speed_km_per_s": 2.68, "debye_temperature_K": 328, "minimum_lattice_thermal_conductivity_W_per_m_K": 0.91}, "ground_state": {"method": "r²SCAN", "program": "dft", "energy_above_hull_meV_per_atom": 38, "magnetic_order": "none"}, "notes_on_the_results": {"notes": ["The crystal is so anisotropic that its polycrystal's shear modulus, and what follows from that, is only a rough guide."]}, "run_times": {"this_property": ["r²SCAN relaxation in a fixed cell for the elastic constants, 4 runs (16 atoms, 98 k-points): from 11 s (7 steps) to 22 s (8 steps) on 16 vCPUs (AMD EPYC), summing to 62 s.", "r²SCAN relaxation in a fixed cell for the elastic constants (16 atoms, 98 k-points, 4 steps): 23 s on 4 vCPUs (Intel Xeon 6975P-C).", "Together these used 18 vCPU-minutes."]}}